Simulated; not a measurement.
{"formula": "WSi2", "space_group": "P6_222", "property": "barrier to an atom's migration", "of": {"atom": "Si", "mechanism": "vacancy", "path": "the easiest"}, "method": {"name": "r²SCAN in a supercell, on paths from nudged elastic bands in the learned potential PET-MAD", "program": "The DFT code, with UPET 0.3.1 and ASE 3.30 for the paths", "known_error": "Neutral vacancies in crystals with a gap weren't tested against measurements, but plain r²SCAN missed 15 measured barriers of other vacancies by 0.12 eV on average."}, "notes": ["The barrier is the least energy, above the lowest form of one isolated vacancy, at which the hops that were found join into an endless path. The energy to make the vacancy, its binding to other defects, and zero-point motion are left out.", "The supercell has 72 atoms and repeats every 9.2 Å, with the crystal's lattice held. The supercell is neutral, but its vacancy may pass charge to the crystal's bands, and a real one may be charged.", "The potential's own values and the size corrections come from structures that the learned potential PET-MAD relaxed and DFT didn't. The potential was trained on r²SCAN.", "Each energy has its own size correction, for the strain between the defect and its periodic copies, which the potential finds in a cell of 288 atoms.", "For such a defect a potential can be much farther from DFT than for a simple ion in a salt.", "Fixed settings of the search for hops, unless a run says otherwise: BFGS relaxes the defect's forms to 0.015 eV/Å or for 150 steps, whichever comes first. A band starts with 5 to 9 images between its ends, and has springs of 1 eV/Å² and the improved tangent. FIRE moves it to 0.3 eV/Å or for 25 steps, and then, with its top image climbing and looser limits for the others, to 0.04 eV/Å or for 80 steps. A band that passes a resting place is split there. A top image that hasn't settled is then moved on its own, by BFGS. A hop is given up if its ends relax to other places, if over 0.12 eV/Å is left on its top image, or if an atom jumps over 2.2 Å between images. In a larger cell BFGS relaxes each form and saddle to 0.01 eV/Å or for 110 steps, with a saddle kept from moving along its band. Any band still running 120 minutes into the search is stopped, and so is any relaxation at 180 minutes.", "Fixed settings of DFT's correction of a hop: it takes up to 10 quasi-Newton steps, which start from the potential's force constants and move no atom over 0.2 Å. They end once the next is predicted to change the energy by under 0.02 eV, or 0.06 after the last that is allowed, and that change is added. A saddle whose first forces reach 0.15 eV/Å (rms) is also tested by a step off it, if any step is left.", "The values leave out spin–orbit coupling.", "The remaining notes are on the crystal's structure and ground state.", "A real form can lie above another if it is made at high pressure or temperature. DFT can also misrank two forms, as r²SCAN puts rutile above anatase, and hcp Co above bcc.", "In an intermetallic compound, boride, carbide or silicide of a transition metal, the gap in r²SCAN can be too wide as well as too narrow."], "caution": "Some of these results are doubtful; see the notes after them.", "values": {"barrier_eV": 0.47, "path_crosses_the_crystal": "along a, or along a like direction in a separate row", "hops_calculated_in_DFT": [{"between": "two Si sites", "length_Å": 2.67, "direction": "along ⟨1 −1 0⟩", "saddle_above_the_lowest_form_eV": 0.47}], "neighbours_of_the_moving_atom": {"at_the_limiting_saddle": "2 Si at 2.39 Å and 3 W at 2.41 to 2.54 Å", "nearest_other_atom_there": "W at 2.99 Å", "nearest_Si_there_had_they_not_moved": "2.36 Å", "nearest_Si_when_it_is_on_its_lattice_site": "5 at 2.56 to 2.67 Å"}, "size_correction_in_the_barrier_eV": -0.02, "by_the_learned_potential_alone": {"barrier_eV": 0.5, "energies_along_the_limiting_hop_without_size_correction_eV": [0.01, 0.22, 0.45, 0.52, 0.45, 0.22, 0.02], "limiting_hop_bows_by_Å": 0.3}}, "structure": {"cell": {"a": 4.58, "c": 6.609}, "sites": [["W", "3c", 0.5, 0, 0], ["Si", "6i", 0.1636, 0.3272, 0]], "relaxed_in": "r²SCAN", "starting_structure": "a calculated one from the Materials Project"}, "ground_state": {"method": "r²SCAN", "program": "dft", "energy_above_hull_meV_per_atom": 72, "magnetic_order": "none"}, "notes_on_the_results": {"notes": ["The vacancy and the saddle were both started with a spin, and ended with none.", "On the potential's vacancy and saddle, r²SCAN found forces of 0.14 eV/Å (rms). Relaxing them in r²SCAN moved atoms by up to 0.05 Å. That took 1 step for the vacancy and 1 step for the saddle.", "Joining hops into one network in all three directions takes 0.85 eV, by a calculation that rests partly on structures which only the potential relaxed.", "In the supercell the potential has 0.52 eV for the saddle that limits its own easiest path, and on the same structures, with no atom moved, a second potential, PET-OMat, has 0.69 eV.", "The search follows a limited number of forms and hops, and can miss a lower path. Of 5 candidate hops, 3 were followed to a saddle.", "The remaining notes are on the crystal's structure and ground state.", "The crystal lies 72 meV per atom above another structure of this formula, a measured one (COD 1532195) in space group I4/mmm."]}, "run_times": {"this_property": ["The learned potential PET-MAD, relaxations and nudged elastic bands for a vacancy's hops (71 atoms, at least 3 paths, minima and saddles relaxed again with 287 atoms): 2.0 min on 16 vCPUs (AMD EPYC).", "The learned potential PET-MAD, finite-difference Hessian to precondition DFT's steps, 2 runs (71 atoms): 86 to 87 s each on 4 vCPUs (AMD EPYC).", "r²SCAN single point, 5 runs (71 atoms, 2×2×2 k-mesh, spin-polarised): 31 to 41 s each on 16 vCPUs (AMD EPYC), summing to 3.0 min.", "Together these used 92 vCPU-minutes."]}}